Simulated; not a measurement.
{"material": "amorphous Si₈₇P₁₃ oxide", "nominal_atomic_percent": {"O": 67.37, "P": 4.24, "Si": 28.38}, "how_its_cells_were_made": "The learned potential PET-MAD-S 1.6 cooled 6 melts of about 98 atoms (starting temperature 4200 to 4500 K) at 92 to 99 K/ps, with its pressure corrected to DFT's, to 45% of their starting temperature, and then to 300 K in a few ps. VASP, in r²SCAN+rVV10 without spin, then relaxed each glass's atoms and volume at 0 K. Springs kept the hot anions from pairing. So fast a quench leaves more disorder than a real glass has, and the composition may really crystallise or unmix.", "cell": "Number 3 of 6. One cell's values scatter about the glass's.", "atoms_in_the_cell": {"O": 66, "P": 4, "Si": 28}, "structure": {"method": "A learned potential's quench, last relaxed in r²SCAN+rVV10 by our DFT code.", "cubic_cell_side_angstrom": 11.241, "positions_angstrom": {"O": [[1.45, 9.09, 8.2], [2.39, 6.82, 2.93], [0.54, 6.09, 0.16], [10.78, 9.73, 6.33], [5.06, 6.31, 7.22], [9.98, 0.35, 8.29], [4.01, 3.15, 3.18], [5.85, 6.7, 9.71], [0.42, 1.94, 9.79], [9.26, 8.02, 5.32], [1.3, 6.55, 8.82], [0.04, 7.39, 6.7], [7.5, 8.67, 1.07], [8.63, 10.99, 6.15], [8.17, 7.06, 2.99], [0.94, 5.59, 4.69], [11.13, 4.46, 9.6], [5.34, 8.87, 2.54], [4.52, 5.13, 0.25], [9.48, 4.87, 6.41], [6.2, 8.59, 7.8], [2.06, 0.1, 9.21], [9.95, 2.25, 5.73], [4.55, 7.03, 4.73], [6.53, 4.19, 10.15], [9.78, 2.98, 8.13], [2.75, 7.48, 6.71], [4.01, 9.74, 8.59], [0.38, 8.39, 4.34], [1.5, 0.6, 0.52], [6.98, 4.25, 7.02], [5.71, 2.42, 8.2], [6.23, 1.97, 3.41], [1.75, 1.7, 2.65], [8.22, 2.19, 1.69], [10.9, 2.04, 1.41], [2.72, 10.88, 6.61], [9.37, 6.87, 0.69], [8.63, 1.05, 3.94], [7.52, 6.07, 5.23], [2.47, 4.73, 10.19], [2.87, 3.3, 1.01], [6.87, 6.09, 0.83], [6.38, 10.91, 8.92], [7.09, 10.98, 2.35], [3.09, 5.04, 6.05], [1.98, 3.17, 4.57], [7.71, 6.5, 7.81], [0.07, 11.02, 2.51], [6.71, 8.51, 4.67], [0.64, 3.91, 6.68], [5.33, 10.85, 6.6], [4.08, 0.88, 4.61], [9.17, 9.41, 8.53], [11.09, 6.31, 2.63], [5.84, 10.39, 0.22], [1.47, 4.5, 2.53], [4.2, 3.02, 10.19], [6.39, 1.6, 10.64], [8.34, 11.04, 10.57], [7.36, 1.87, 6.17], [10.94, 10.62, 10.42], [9.85, 4.39, 1.34], [5.13, 3.01, 5.62], [4.14, 9.54, 4.75], [9.34, 2.74, 10.66]], "P": [[3.48, 4.02, 11.12], [1.27, 5.93, 3.19], [0.68, 0.92, 1.85], [10.8, 8.37, 5.53]], "Si": [[10.48, 2.99, 9.55], [5.14, 8.45, 4.14], [8.68, 1.25, 5.52], [6.19, 7.02, 8.14], [6.39, 9.72, 1.61], [0.9, 0.47, 10.26], [10.53, 5.86, 1.17], [4.85, 2.25, 4.21], [7.52, 1.23, 2.81], [4.02, 10.88, 5.62], [9.61, 10.38, 7.25], [9.54, 2.83, 1.02], [6.27, 2.87, 6.74], [10.31, 3.5, 6.7], [5.78, 2.8, 9.76], [5.48, 10.01, 7.97], [7.93, 7.45, 4.53], [9.56, 10.63, 9.59], [2.55, 10.27, 8.12], [3.88, 6.47, 6.11], [1.03, 5.5, 9.99], [6.73, 0.03, 10.43], [7.98, 5.42, 6.63], [2.39, 3.18, 2.93], [7.95, 7.17, 1.4], [5.99, 5.56, 10.84], [1.7, 4.39, 5.54], [1.4, 7.6, 7.6]]}}, "density": {"method": "The volume that VASP's r²SCAN+rVV10 gave after the learned potential's quench.", "known_error": "It was 4% from the measured density (root mean square) in 45 oxide glasses and dense films.", "g_per_cm3": 2.3}, "thermal_conductivity": {"method": "Calculated by the harmonic theory of Allen and Feldman, in r²SCAN+rVV10 without spin, by our plane-wave PAW DFT code. That relaxed the cell's atoms again at its volume, to 0.003 eV/Å, and found its force constants by perturbation theory, at 500 eV and Γ. They were interpolated to 4×4×4 wavevectors, with the long-ranged forces of the Born charges. A mode's diffusivity sums its couplings to the others by the heat flux, and we gave that sum's delta function a Gaussian's standard deviation of 1.5 meV, which is four spacings of the lower half of the modes. The modes have Bose–Einstein statistics, and the structure is frozen at every temperature. Anharmonicity, the long free paths of sound waves, any electrons' heat and a film's interfaces are left out.", "known_error": "It usually reads low, and it failed its check on films. For about 55 bulk oxide glasses at room temperature, it gave a median 0.8 of the measured value, and 0.65 to 1.1 for eight in ten. About a quarter of those were measured as diffusivities, which we multiplied by our own heat capacities. For 19 oxide and nitride films the median was 0.8 too, but that range was 0.5 to 1.6, and it predicted the changes between one laboratory's films no better than assuming none. In–Zn and In–Ga–Zn oxides read 0.45 to 0.75, and no oxide of Hf or Zr could be checked. Other temperatures are nearly unchecked, and the cold values can be much lower still, as Si₃N₄'s was at 100 K.", "at_300_k_w_per_m_k": 0.928, "along_x_y_and_z_at_300_k_w_per_m_k": [0.919, 0.844, 1.02], "by_temperature_w_per_m_k": {"100 K": 0.47, "150 K": 0.646, "200 K": 0.77, "250 K": 0.86, "300 K": 0.928, "400 K": 1.02, "500 K": 1.08, "600 K": 1.12}}, "dielectric_response": {"method": "Perturbation theory in r²SCAN+rVV10 by our DFT code, on a shifted 2×2×2 mesh, with the ions' part from the harmonic modes at Γ. One soft mode can dominate that part in a cell.", "known_error": "These weren't themselves checked against measurements. In 356 oxide cells both constants were a median 2% above those of a method in VASP, whose static constant erred by about 25% against measured oxides. That one was 1.6 to 1.8 times too high for five of nine films with much La or Zr, and only 0.4 to 0.6 of the four highest measured constants, those of Nb₂O₅, SrTa₂O₆, LaLuO₃ and a bismuth borate.", "electronic_dielectric_constant": 2.19, "static_dielectric_constant": 4.04, "mean_born_charges_e": {"O": -1.59, "P": 3.39, "Si": 3.26}}, "run_times": ["r²SCAN+rVV10 relaxation, perturbation theory with a field and Allen–Feldman sums in our DFT code (98 atoms): 413 s on 16 vCPUs (AMD EPYC)."]}